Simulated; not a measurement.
{"formula": "Rb3Cd2MnCl9", "space_group": "P-3m1", "property": "altermagnetism and spin splitting", "method": {"name": "r²SCAN+U+rVV10 (U = 1.7 eV on Mn)", "program": "dft", "known_error": "Its classing of a given order agreed with a second analysis for all 137 antiferromagnets in our tests, so it is as sure as the calculated order and structure."}, "notes": ["These values belong to the calculated collinear order, which may well not be the real one, and another order would have others.", "The remaining notes are on the crystal's structure and ground state.", "In our tests on five chlorides and bromides, the gap in r²SCAN with a U was up to 1.5 eV too narrow.", "r²SCAN+U+rVV10 can choose the wrong magnetic order, or give one to a crystal that really has none."], "values": {"is_altermagnet": false, "largest_spin_moment_within_a_sphere_μB": 4.46}, "structure": {"cell": {"a": 7.249, "c": 8.881}, "sites": [["Rb", "1a", 0, 0, 0], ["Rb", "2d", "1/3", "2/3", 0.3326], ["Cd", "2d", "1/3", "2/3", 0.8285], ["Mn", "1b", 0, 0, 0.5], ["Cl", "3e", 0.5, 0, 0], ["Cl", "6i", 0.1635, 0.8365, 0.6625]], "relaxed_in": "r²SCAN+U+rVV10 (U = 1.7 eV on Mn)", "starting_structure": "a calculated one from the Alexandria database"}, "ground_state": {"method": "r²SCAN+U+rVV10", "program": "dft", "energy_above_hull_meV_per_atom": 16, "magnetic_order": "antiferromagnetic"}, "notes_on_the_results": {"notes": ["In the calculated order, spins are opposed in 2/3 of the Mn–Mn pairs at 7.25 Å and in all at 8.88 Å. The real crystal's pattern can be another.", "It isn't an altermagnet, since a translation takes one spin's atoms to the other's, which makes the two spins' bands the same at every k-point. None of the orders that were searched is one."]}}